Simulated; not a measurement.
{"formula": "Ga2Si2O7", "space_group": "P2_1/c", "property": "point defect", "of": {"defect": "interstitial O"}, "method": {"name": "HSE06 supercell at one k-point, with the atoms held where r²SCAN left them after a search in PBEsol, and corrected for its size", "program": "VASP 6.6.1, with our DFT code for the band gap and the permittivities, and pydefect 0.10.1 for the correction"}, "notes": ["Charges from +2 to −2 were calculated, in a supercell of 88 atoms whose images lie 9.9 Å apart. There, at one mean-value k-point, away from Γ, VASP relaxed 16 defect structures with PBEsol, and then, with r²SCAN, the best at each charge that the defect held. A relaxation stops, often at its first step in the second functional, once it is predicted to gain under 4 meV more in the first or 8 meV in the second, and that gain is counted. One that runs out of steps may have up to 50 meV left. The size correction (after Kumagai and Oba) uses a static permittivity of 6.6 to 10.4 by axis.", "Each charge's spin was chosen at a k-point that splits degenerate levels, and in PBEsol unless another came close there, so a higher one may be the true one. Only its likeliest places were calculated, so a lower one may have been missed. Only the nearest neighbours are listed, so longer bonds may be left out.", "The remaining notes are on the crystal's structure and ground state.", "The gap in r²SCAN is typically 20 to 30% too narrow, by our tests."], "caution": "Some of these results are doubtful; see the notes after them.", "values": {"host_band_gap_eV": 5.83, "stable_charges": [2, 1, 0, -2], "transition_levels": [{"charges": "+2/+1", "above_valence_band_eV": 0.76, "below_conduction_band_eV": 5.07}, {"charges": "+1/0", "above_valence_band_eV": 1.37, "below_conduction_band_eV": 4.46}, {"charges": "0/-2", "above_valence_band_eV": 3.11, "below_conduction_band_eV": 2.72}]}, "structure": {"cell": {"a": 4.74, "b": 9.414, "c": 5.525, "beta": 102.31}, "sites": [["Ga", "4e", 0.3486, 0.1823, 0.6462], ["Si", "4e", 0.152, 0.6014, 0.3321], ["O", "2a", 0, 0, 0], ["O", "4e", 0.1029, 0.2091, 0.3102], ["O", "4e", 0.2991, 0.5085, 0.1506], ["O", "4e", 0.4044, 0.7018, 0.502]], "relaxed_in": "r²SCAN", "starting_structure": "a calculated one from the Alexandria database"}, "ground_state": {"method": "r²SCAN", "program": "our DFT code", "energy_above_hull_meV_per_atom": 32, "magnetic_order": "none"}, "notes_on_the_results": {"notes": ["VASP then ran HSE06 on five of the defect's structures and on the perfect cell, with the atoms held. Those are the states that were stable in r²SCAN or might become so, and the hybrid hasn't tested any other charge. The valence-band top is the perfect cell's highest level, moved by r²SCAN's step from its k-point to the true top, and the gap of 5.8 eV is HSE06's by our DFT code.", "As the Fermi level rises through the gap, the defect's charge goes from +2 to +1, then 0, then −2. (+2/+1) lies 0.76 eV above the valence-band top and 5.07 eV below the conduction-band bottom. (+1/0) lies 1.37 eV above the valence-band top and 4.46 eV below the conduction-band bottom. (0/−2) lies 3.11 eV above the valence-band top and 2.72 eV below the conduction-band bottom. It takes more than one electron at once (negative U), and there the charge −1 lies 0.20 eV higher.", "Counting from the valence-band top, the study from r²SCAN's energies, in the same gap, has (+2/+1) at 0.63 eV; (+1/0) at 1.48 eV; (0/−2) at 3.09 eV.", "At a charge of −2, it has 2 Si at 1.71 to 1.81 Å and 1 Ga at 1.98 Å, and one O atom has moved 1.1 Å away from it. At a charge of 0, it has 1 O at 1.49 Å, and one O atom has moved 0.9 Å away from it. At a charge of +1, with one unpaired electron and 63% of the atoms' spin on one O, it has 1 O at 1.38 Å. At a charge of +2, it has 2 O at 1.41 to 1.50 Å.", "At a charge of +2, HSE06 leaves a force of 1.2 eV/Å, net of any in the perfect cell, on an atom, so that state might gain up to some tenths of an eV by relaxing.", "In the study in r²SCAN, the last hole at a charge of +2 is bound hardly more deeply, if at all, than one that traps itself in the perfect crystal, which gains 1.10 eV with its self-interaction avoided. So it may belong or pass to the host, and that charge may not be stable. HSE06 often makes so wide a gap too narrow, by a few tenths of an eV or, in the widest, by over 2 eV, so levels may lie further from one edge or both than is given, and one just inside the true gap may be missed.", "The remaining notes are on the crystal's structure and ground state.", "Learned potentials relaxed some other structures of this formula and put them higher, and DFT didn't calculate them, so one may still be lower."], "on_the_method": {"known_error": "This sort of defect wasn't checked systematically, but donors' levels deeper than 0.1 eV were 0.3 eV from measured ones on average, and anion vacancies' 0.5 eV."}}, "run_times": {"this_property": ["Our DFT code, r²SCAN single point (22 atoms, 40 k-points): 8 s on 4 vCPUs (Intel Xeon 6975P-C).", "Our DFT code, HSE06 single point with band energies (22 atoms, 24 k-points, bands at 3 k-points): 76 s on 16 vCPUs (AMD EPYC).", "Our DFT code, r²SCAN single point with band energies (22 atoms, 90 k-points, bands at 4 k-points): 5 s on 16 vCPUs (AMD EPYC).", "Our DFT code, r²SCAN DFPT Γ-point phonons, permittivity and Born charges with their ground state (22 atoms, 40 k-points, further k-points of its own for the field's response): 28 s on 16 vCPUs (AMD EPYC).", "pydefect, finite-size charge corrections, 19 runs: 2 to 4 s each on 4 vCPUs, summing to 49 s.", "Its runs, timed or not, include those on the perfect crystal, and the semilocal search for the defect's structures."]}}